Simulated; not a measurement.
{"material": "amorphous SiO₂/largely crystalline HfO₂ with an oxide layer of V, at 10.9×10¹⁴ cations/cm²", "family": "thinner and thicker dipole layers between amorphous silica and largely crystalline hafnia", "design": {"dopant": "V", "codopant": null, "share": 50, "cations": 12}, "added_cations_1e14_per_cm2": {"V": 10.88}, "method": "Learned potentials made this structure. NEP89 quenched the two films, and PET-MAD relaxed them, and then, with every mass set to 25 u, melted the middle of the stack at 5000 K, held it at 3200 K for 4.5 ps, cooled it to 1400 K in 9 ps and then to 100 K, and relaxed it. r²SCAN at 500 eV (PAW, Γ point, dipole correction) then relaxed it for up to 12 steps, towards 0.12 eV/Å. Atoms tagged 0 stayed where the potentials put them, and those tagged 2 moved as one body. The undoped stacks' and crystalline oxides' values were calculated beforehand in the DFT code, with the same PAW files. A threshold shift is the vacuum step of a blank, which is the same stack with a layer of HfO₂, less this stack's. Each film's order is measured by the strongest Bragg peak of its outermost 12 cations, which is 1 in a perfect crystal. With only that many atoms, even a glass has a sizeable peak by chance. They are mostly atoms that are held during the melt, so either film can be less ordered nearer the layer. A cell counts only if a chain of bonds to oxygen joins the silica to the hafnia. By our own rule, a bond is within 1.25 times the sum of two covalent radii, or 3.1 Å for Ag, Cd, Hg, Tl, Pb, Bi and Po. This test wasn't applied to the blank's cells, or to those of the check against measurements. The blank's layer has as many cations as this one. What HSE06 adds to the blank is taken from a blank with eight.", "check_against_measurements": "At this dose the method failed its check. With La, Al and Y, mean shifts from the blank were 0.37 V off, where predicting no shift gives 0.29, though the three came out in the measured order. From the stack with no layer, which wasn't the check's zero, they were 0.20 V off. The measured values were interpolated or scaled from other doses, and the other elements and quantities are unchecked at this one. No measured shift was compared for V.", "limits": "There is no silicon channel, gate metal or fixed charge, and the layer was put at the interface by hand. The potentials have no explicit long-range electrostatics. PET-MAD's energies favour large dipoles more than r²SCAN's do, so it probably exaggerates differences between layers. The slab's free faces can set its gap. The melt's height is fixed by an assumed volume for each oxide, which the added thickness mostly repeats.", "zero_of_the_shifts": "The blank only adds HfO₂ to HfO₂, which should shift nothing, yet its vacuum step lies 0.41 ± 0.05 V from that of the stack with no layer, for an unknown cause. So the zero of these shifts is unsure by about that much, and those from the blank were mostly more negative than the measured ones.", "threshold_shift_of_all_cells_V": {"mean": -0.652, "standard_error": 0.079, "cells": 111, "mean_from_the_stack_with_no_layer": -0.259}, "r2SCAN": {"vacuum_step_hafnia_less_silica_eV": -0.643, "slab_gap_eV": 1.453, "highest_filled_state_shares": {"O": 0.95, "Si": 0.0, "Hf": 0.05, "V": 0.0}, "lowest_empty_state_shares": {"O": 0.24, "Si": 0.01, "Hf": 0.0, "V": 0.75}, "threshold_shift_V": -1.444, "largest_force_left_eV_per_angstrom": 0.081, "dopants": {"V": {"effective_coordination_number": 3.83, "oxygen_bond_angstrom": 1.723, "share_of_its_oxygens_on_Si": 0.12, "share_of_its_oxygens_on_Hf": 0.54}}, "strongest_Bragg_peak_of_the_outermost": {"Hf": 1.0, "Si": 0.65}, "fewest_bonds_to_cut_to_part_the_films": 5, "Si_O_Si_bridges": 44, "oxygens_on_one_Si": 8, "O_O_bonds": 0}, "structure_from_the_learned_potentials": {"cell_angstrom": [10.5, 10.5, 32.0], "elements": "O O Si O Si O O O O O Si Si O O O O O O O Si O O Si O O O O O Si O O O O Si O Si O Si O O Si O O O Si O O O Si O Si Si Si Si Si O O O O O O O O O Si Si Si Si O Si O Si O O O Hf O O O O O O O Hf Hf O O O O O Hf Hf O O O O O O Hf Hf O O Hf O Hf O O Hf Hf O Hf Hf O O Hf O Hf O O Hf O O O O O O Hf O Hf O O Hf O O O Hf O Hf Hf O O Hf Hf O V O O V O O V O O O V O O O O V O V O O O O V V O V O O O V O O V O V O O O O O O O", "tags": "111011001000011111000100110010101011101010011011010000000011000001111111212212121112222111212211112111111221122112221222212122221122111211222112111111111111111111111111111111111111111111", "positions_angstrom": [[1.966, 3.874, 12.167], [10.128, 4.161, 9.394], [2.329, 0.471, 9.621], [2.556, 7.418, 8.852], [2.41, 2.36, 11.865], [5.272, 9.204, 14.579], [2.048, 0.667, 8.025], [3.734, 3.728, 6.092], [1.578, 9.574, 9.983], [0.396, 8.59, 7.808], [4.088, 7.032, 8.502], [5.14, 9.681, 6.973], [4.251, 5.845, 7.415], [4.002, 2.417, 11.56], [2.179, 8.92, 13.08], [4.799, 4.844, 12.478], [0.138, 7.362, 10.082], [0.715, 6.09, 12.279], [7.866, 5.01, 7.703], [4.957, 4.532, 6.776], [5.914, 10.472, 8.175], [8.174, 0.05, 9.57], [1.022, 4.642, 8.666], [4.654, 8.32, 7.712], [6.308, 1.583, 10.52], [6.404, 8.833, 10.293], [7.579, 8.41, 8.004], [7.849, 2.363, 8.442], [8.888, 9.118, 13.271], [9.134, 9.117, 5.931], [2.004, 1.449, 13.136], [1.551, 3.405, 7.754], [7.349, 4.309, 10.037], [1.189, 8.236, 9.156], [10.038, 5.233, 17.697], [10.004, 6.752, 11.466], [4.616, 8.305, 12.013], [7.139, 3.821, 8.522], [3.018, 6.504, 11.798], [9.204, 5.132, 5.56], [1.941, 5.346, 11.528], [6.347, 9.361, 5.898], [3.873, 10.435, 6.3], [1.966, 5.086, 9.898], [5.644, 7.602, 10.978], [7.524, 7.031, 5.817], [9.064, 5.421, 11.37], [1.728, 1.696, 10.514], [2.306, 0.413, 6.442], [3.91, 0.336, 10.049], [7.704, 5.474, 6.154], [7.001, 9.549, 8.998], [0.225, 5.644, 5.948], [2.143, 3.384, 6.212], [7.676, 8.526, 6.378], [5.615, 3.677, 7.993], [6.231, 4.824, 5.748], [2.024, 1.841, 5.708], [4.951, 6.719, 9.81], [8.832, 2.471, 10.883], [0.423, 7.21, 5.492], [0.58, 5.734, 7.541], [1.295, 9.807, 5.776], [1.266, 4.502, 5.383], [0.193, 8.676, 6.216], [3.268, 7.783, 12.752], [8.927, 4.085, 10.477], [7.823, 1.598, 9.907], [6.659, 6.622, 11.786], [6.09, 10.269, 13.638], [5.115, 0.32, 12.486], [4.879, 1.137, 11.117], [9.234, 6.871, 24.782], [6.691, 7.986, 16.244], [7.485, 9.624, 26.556], [5.737, 8.335, 26.176], [3.886, 0.233, 22.969], [2.239, 4.352, 24.593], [10.042, 2.398, 16.927], [3.988, 1.941, 26.615], [4.099, 6.966, 19.563], [3.69, 8.047, 22.039], [1.91, 3.757, 18.019], [9.241, 3.093, 26.18], [0.486, 0.507, 25.082], [5.742, 4.343, 24.596], [0.49, 1.942, 26.609], [0.212, 7.807, 19.333], [0.594, 8.284, 22.497], [7.573, 3.041, 22.581], [9.235, 8.336, 26.175], [0.097, 6.79, 21.172], [3.982, 9.626, 26.55], [7.486, 7.184, 26.603], [3.542, 1.972, 19.522], [0.514, 3.054, 22.796], [6.932, 8.896, 19.242], [9.456, 2.551, 20.904], [7.486, 5.752, 25.076], [7.701, 1.531, 21.235], [7.72, 0.246, 22.793], [4.826, 3.01, 14.69], [2.282, 9.39, 22.526], [0.438, 0.313, 22.927], [8.89, 9.011, 19.32], [3.984, 7.186, 26.602], [3.986, 4.381, 26.548], [0.842, 1.607, 21.303], [9.33, 9.499, 22.505], [0.482, 9.627, 26.547], [3.985, 5.755, 25.076], [7.963, 4.69, 17.282], [6.884, 1.093, 19.47], [7.49, 1.939, 26.617], [3.987, 0.507, 25.088], [0.488, 4.382, 26.544], [2.157, 4.334, 22.391], [5.74, 9.594, 24.598], [2.237, 6.874, 24.778], [5.741, 3.09, 26.183], [2.239, 1.622, 24.794], [9.707, 5.09, 20.609], [5.736, 6.868, 24.786], [2.138, 0.07, 20.985], [2.234, 9.598, 24.592], [9.239, 4.347, 24.593], [2.239, 3.093, 26.178], [5.74, 1.618, 24.801], [10.351, 3.553, 18.988], [1.435, 3.574, 20.44], [9.237, 1.622, 24.796], [7.488, 0.505, 25.089], [0.373, 5.566, 22.922], [3.993, 5.28, 22.95], [8.88, 7.995, 21.209], [2.235, 8.338, 26.172], [9.436, 10.326, 17.838], [5.976, 4.4, 22.462], [0.486, 5.757, 25.071], [7.491, 4.38, 26.551], [9.23, 9.597, 24.596], [9.31, 4.12, 22.432], [1.264, 10.416, 14.033], [0.487, 7.186, 26.598], [3.256, 5.524, 17.149], [1.977, 6.364, 18.01], [2.804, 4.934, 15.773], [5.071, 7.518, 15.205], [4.362, 6.884, 16.669], [3.64, 7.237, 14.256], [2.998, 3.495, 19.319], [5.134, 10.382, 17.692], [4.72, 10.345, 20.513], [3.824, 4.486, 20.632], [6.215, 5.319, 12.914], [8.365, 6.005, 15.658], [5.672, 6.055, 21.157], [9.252, 7.909, 12.267], [0.642, 1.532, 19.042], [5.575, 5.129, 19.571], [8.936, 8.637, 14.823], [5.829, 10.258, 19.118], [8.433, 3.439, 18.643], [7.09, 3.843, 13.362], [8.846, 7.596, 17.759], [0.446, 7.562, 16.299], [8.29, 7.616, 16.089], [6.38, 2.776, 14.665], [6.634, 5.724, 18.368], [4.067, 1.174, 21.498], [5.421, 2.132, 21.789], [1.063, 0.292, 16.016], [6.402, 3.896, 20.261], [3.822, 6.617, 21.124], [2.063, 6.152, 21.175], [7.38, 9.576, 12.939], [0.153, 0.96, 17.41], [7.568, 5.486, 22.948], [0.306, 6.864, 17.723], [7.033, 3.412, 16.133], [9.328, 0.03, 20.731], [10.01, 10.275, 13.218], [6.683, 1.032, 14.475], [4.337, 4.461, 18.243], [5.982, 6.282, 14.443], [2.782, 2.346, 22.056]]}, "structure_after_r2SCAN": {"cell_angstrom": [10.5, 10.5, 32.0], "elements": "O O Si O Si O O O O O Si Si O O O O O O O Si O O Si O O O O O Si O O O O Si O Si O Si O O Si O O O Si O O O Si O Si Si Si Si Si O O O O O O O O O Si Si Si Si O Si O Si O O O Hf O O O O O O O Hf Hf O O O O O Hf Hf O O O O O O Hf Hf O O Hf O Hf O O Hf Hf O Hf Hf O O Hf O Hf O O Hf O O O O O O Hf O Hf O O Hf O O O Hf O Hf Hf O O Hf Hf O V O O V O O V O O O V O O O O V O V O O O O V V O V O O O V O O V O V O O O O O O O", "tags": "111011001000011111000100110010101011101010011011010000000011000001111111212212121112222111212211112111111221122112221222212122221122111211222112111111111111111111111111111111111111111111", "positions_angstrom": [[2.033, 3.785, 12.179], [10.139, 4.143, 9.381], [2.363, 0.445, 9.62], [2.556, 7.418, 8.852], [2.508, 2.28, 11.886], [5.499, 9.266, 14.682], [2.048, 0.667, 8.025], [3.734, 3.728, 6.092], [1.58, 9.567, 9.989], [0.396, 8.59, 7.808], [4.088, 7.032, 8.502], [5.14, 9.681, 6.973], [4.251, 5.845, 7.415], [4.105, 2.331, 11.619], [2.328, 8.704, 13.144], [5.023, 4.794, 12.705], [0.168, 7.293, 10.032], [0.812, 6.048, 12.235], [7.866, 5.01, 7.703], [4.957, 4.532, 6.776], [5.914, 10.472, 8.175], [8.201, 0.029, 9.544], [1.022, 4.642, 8.666], [4.654, 8.32, 7.712], [6.342, 1.557, 10.485], [6.421, 8.826, 10.293], [7.579, 8.41, 8.004], [7.849, 2.363, 8.442], [9.139, 9.009, 13.294], [9.134, 9.117, 5.931], [2.172, 1.319, 13.136], [1.551, 3.405, 7.754], [7.384, 4.291, 10.039], [1.189, 8.236, 9.156], [10.689, 4.918, 17.597], [10.086, 6.676, 11.427], [4.718, 8.201, 12.038], [7.139, 3.821, 8.522], [3.177, 6.297, 11.939], [9.204, 5.132, 5.56], [2.03, 5.255, 11.539], [6.347, 9.361, 5.898], [3.873, 10.435, 6.3], [1.997, 5.05, 9.9], [5.713, 7.546, 10.952], [7.524, 7.031, 5.817], [9.136, 5.345, 11.406], [1.807, 1.679, 10.522], [2.306, 0.413, 6.442], [3.941, 0.273, 10.08], [7.704, 5.474, 6.154], [7.001, 9.549, 8.998], [0.225, 5.644, 5.948], [2.143, 3.384, 6.212], [7.676, 8.526, 6.378], [5.615, 3.677, 7.993], [6.231, 4.824, 5.748], [2.024, 1.841, 5.708], [4.958, 6.699, 9.798], [8.866, 2.43, 10.865], [0.423, 7.21, 5.492], [0.58, 5.734, 7.541], [1.295, 9.807, 5.776], [1.266, 4.502, 5.383], [0.193, 8.676, 6.216], [3.458, 7.599, 12.853], [8.957, 4.04, 10.477], [7.854, 1.572, 9.886], [6.761, 6.554, 11.676], [6.322, 10.23, 13.637], [5.336, 0.203, 12.455], [4.957, 1.052, 11.13], [9.985, 6.502, 24.728], [7.222, 7.93, 16.124], [8.235, 9.255, 26.502], [6.488, 7.966, 26.122], [4.636, -0.12, 22.898], [2.99, 3.982, 24.539], [10.572, 2.094, 16.969], [4.739, 1.572, 26.561], [4.806, 6.609, 19.496], [4.402, 7.702, 21.978], [2.455, 3.288, 17.967], [9.991, 2.724, 26.126], [1.237, 0.138, 25.028], [6.493, 3.974, 24.542], [1.241, 1.572, 26.555], [0.83, 7.476, 19.274], [1.336, 7.946, 22.407], [8.294, 2.684, 22.518], [9.986, 7.967, 26.121], [0.807, 6.452, 21.119], [4.732, 9.256, 26.496], [8.236, 6.815, 26.549], [4.22, 1.689, 19.425], [1.253, 2.704, 22.75], [7.572, 8.539, 19.169], [10.177, 2.201, 20.865], [8.237, 5.383, 25.022], [8.423, 1.166, 21.196], [8.46, -0.094, 22.763], [5.292, 3.061, 14.908], [3.01, 9.052, 22.477], [1.18, -0.039, 22.862], [9.523, 8.65, 19.3], [4.734, 6.817, 26.548], [4.737, 4.012, 26.494], [1.589, 1.277, 21.253], [10.058, 9.148, 22.461], [1.233, 9.258, 26.493], [4.735, 5.386, 25.022], [8.635, 4.43, 17.246], [7.615, 0.756, 19.413], [8.241, 1.57, 26.563], [4.738, 0.138, 25.034], [1.239, 4.013, 26.49], [2.885, 3.995, 22.331], [6.491, 9.225, 24.544], [2.988, 6.505, 24.724], [6.491, 2.721, 26.129], [2.99, 1.253, 24.74], [10.439, 4.739, 20.552], [6.487, 6.499, 24.732], [2.89, -0.253, 20.934], [2.984, 9.228, 24.538], [9.989, 3.978, 24.539], [2.99, 2.724, 26.124], [6.49, 1.249, 24.747], [10.985, 3.234, 18.981], [2.154, 3.247, 20.386], [9.988, 1.253, 24.742], [8.239, 0.136, 25.035], [1.091, 5.22, 22.859], [4.726, 4.939, 22.872], [9.578, 7.632, 21.19], [2.986, 7.969, 26.118], [10.007, 10.005, 17.827], [6.721, 4.057, 22.416], [1.236, 5.388, 25.017], [8.242, 4.011, 26.497], [9.981, 9.228, 24.542], [10.04, 3.757, 22.393], [1.461, 10.254, 14.003], [1.238, 6.817, 26.544], [4.002, 5.534, 17.241], [2.581, 5.992, 18.157], [3.505, 4.918, 15.897], [5.475, 7.567, 15.21], [4.888, 7.03, 16.748], [4.006, 7.173, 14.336], [3.639, 3.191, 19.173], [5.871, 10.123, 17.593], [5.418, 10.044, 20.399], [4.511, 4.192, 20.524], [6.477, 5.306, 12.918], [8.794, 5.803, 15.58], [6.392, 5.724, 21.114], [9.367, 7.855, 12.204], [1.265, 1.162, 19.023], [6.224, 4.808, 19.557], [9.52, 8.407, 14.769], [6.538, 9.955, 19.024], [9.053, 3.215, 18.651], [7.393, 3.833, 13.321], [9.494, 7.299, 17.634], [1.208, 7.237, 16.268], [8.786, 7.406, 16.024], [6.815, 2.75, 14.66], [7.264, 5.404, 18.32], [4.774, 0.829, 21.434], [6.126, 1.79, 21.724], [1.553, 0.017, 15.978], [7.054, 3.552, 20.208], [4.529, 6.264, 21.076], [2.775, 5.824, 21.129], [7.585, 9.379, 13.1], [0.705, 0.652, 17.419], [8.314, 5.125, 22.88], [0.954, 6.535, 17.667], [7.694, 3.18, 16.074], [9.993, -0.342, 20.682], [10.185, 10.229, 13.184], [6.985, 1.02, 14.346], [4.945, 4.241, 18.14], [6.394, 6.348, 14.379], [3.518, 2.023, 21.998]]}, "notes_on_the_results": {"note": "This is one small cell. Its step scatters from cell to cell by 0.6 to 1.2 V, depending on the layer, so only the mean of many is a prediction. A state's shares are as the DFT code divides it among the atoms, and another division would give other shares. In 27 of the 111 cells in the mean, cutting 3 bonds or fewer would part the two films. The other 84 have a mean shift of −0.61 ± 0.08 V."}, "run_times": ["melt and quench of 2 cells with the learned potential PET-MAD, 64 runs (186 atoms): 2,496 to 8,073 s each on 4 vCPUs (AMD EPYC, Intel Xeon).", "r²SCAN relaxation, 127 runs (186 atoms): 136 to 1,476 s each on 16 vCPUs (AMD EPYC, Intel Xeon).", "HSE06 single point, 4 runs (186 atoms): 783 to 1,793 s each on 16 vCPUs (AMD EPYC, Intel Xeon)."]}